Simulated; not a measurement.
{"formula": "Zr3PtAu2Al3", "space_group": "P-62m", "property": "plasma frequency and Fermi velocity", "method": {"name": "r²SCAN", "program": "The DFT code and BoltzTraP2 26.3.1", "known_error": "In our tests on 28 metals, its plasma frequencies missed the measured ones by 13% in the median and were mostly too high, most of all in the magnets Fe and FeSn, at 1.7 and 2.6 times the measured."}, "notes": ["BoltzTraP2 interpolated the bands from 126 irreducible k-points. The sums over the Fermi surface are at 300 K, without spin–orbit coupling. The plasma frequency is Drude's, unscreened. All electrons are taken to have one mean free path λ, which isn't calculated. Correlations that make electrons heavier are left out."], "values": {"plasma_frequency_eV": 2.48, "rms_fermi_velocity_1e5_m_per_s": 3.71, "resistivity_times_mean_free_path_1e-16_ohm_m2": 30.6, "lowest_plasma_frequency_eV": 2.04, "highest_plasma_frequency_eV": 3.17, "resistivity_times_mean_free_path_along_best_axis_1e-16_ohm_m2": 19.4, "resistivity_times_mean_free_path_along_worst_axis_1e-16_ohm_m2": 43.0}, "structure": {"cell": {"a": 6.786, "c": 4.115}, "sites": [["Zr", "3f", 0.4112, 0, 0], ["Pt", "1a", 0, 0, 0], ["Au", "2d", "1/3", "2/3", 0.5], ["Al", "3g", 0.7565, 0, 0.5]], "relaxed_in": "r²SCAN", "starting_structure": "a calculated one from the Open Quantum Materials Database"}, "ground_state": {"method": "r²SCAN", "program": "dft", "energy_above_hull_meV_per_atom": 0, "magnetic_order": "none"}, "notes_on_the_results": {"notes": ["The plasma frequency is 2.04 eV in the ab plane and 3.17 along c, with a root mean square of 2.48. On their own k-mesh, these sums have 0.31 states per eV and atom at the Fermi level.", "The resistivity times λ is 43.0 × 10⁻¹⁶ Ω m² in the ab plane and 19.4 along c, with a harmonic mean of 30.6."]}, "run_times": {"this_property": ["r²SCAN single point with band energies, 2 runs (9 atoms, 360 k-points): 26 s (bands at 48 k-points) and 38 s (bands at 126 k-points) on 4 vCPUs (AMD EPYC).", "r²SCAN single point with band energies (9 atoms, 360 k-points, bands at 320 k-points): 13 s on 16 vCPUs (AMD EPYC).", "BoltzTraP2, band interpolation and Boltzmann transport, 2 runs (9 atoms, 7 bands): 4 s (48 irreducible k-points) and 4 s (126 irreducible k-points) on 4 vCPUs (AMD EPYC).", "Together these used 8.3 vCPU-minutes."]}}